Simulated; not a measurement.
{"formula": "Ca5SnCl12", "space_group": "C2/m", "property": "relaxed structure and formation energy", "method": {"name": "r²SCAN+rVV10", "program": "dft", "known_error": "On layered crystals in our tests, it missed measured formation enthalpies by 0.08 eV per atom and volumes by 1.9% on average. Its competing phases and elements may have used any of our builds. Put on one zero, their energies agreed within 0.13 meV per atom in nine of ten, but about one magnetic run in fifty ended in another state."}, "notes": ["A learned potential took the relaxation's first steps, and DFT finished it. No distortion of lower symmetry was looked for, except any that an order of spins or orbitals brings, so the crystal may be unstable against one.", "The values with spin–orbit coupling rest on a further run, with no atom moved. All the others leave it out.", "The hull is built from a list of measured and predicted phases of these elements, in the same method. Most of those were relaxed by a learned potential and then loosely by DFT, which in a few left the potential's cell as it was.", "A label such as Ca1 counts that element's sites, in the structure's order.", "The formation energy is relative to fcc Ca, grey Sn and Cl₂ molecules.", "Our list of phases has no other structure of this formula, so none was compared.", "The gap of a halide in r²SCAN+rVV10 is typically 25 to 35% too narrow, by our tests."], "caution": "Some of these results are doubtful; see the notes after them.", "structure": {"cell": {"a": 7.134, "b": 12.357, "c": 11.571, "beta": 78.14}, "sites": [["Ca", "2a", 0, 0, 0], ["Ca", "4g", 0, 0.3333, 0], ["Ca", "4h", 0, 0.1667, 0.5], ["Sn", "2d", 0, 0.5, 0.5], ["Cl", "4i", 0.1133, 0, 0.6258], ["Cl", "4i", 0.2934, 0, 0.1215], ["Cl", "8j", 0.2074, 0.1664, 0.8786], ["Cl", "8j", 0.1304, 0.3276, 0.6258]], "relaxed_in": "r²SCAN+rVV10", "before_relaxation": {"source": "a calculated one from the Alexandria database", "space_group": "C2/m", "cell": {"a": 7.199, "b": 12.503, "c": 13.038, "beta": 90.02}, "sites": [["Ca", "2a", 0, 0, 0], ["Ca", "4g", 0, 0.3334, 0], ["Ca", "4h", 0, 0.1667, 0.5], ["Sn", "2d", 0, 0.5, 0.5], ["Cl", "4i", 0.155, 0, 0.6103], ["Cl", "4i", 0.3337, 0, 0.1066], ["Cl", "8j", 0.1663, 0.1666, 0.8936], ["Cl", "8j", 0.1722, 0.3276, 0.6102]]}}, "values": {"formation_energy_eV_per_atom": -2.504, "energy_above_hull_meV_per_atom": 39, "cohesive_energy_eV_per_atom": 4.19, "band_gap_eV": 3.97, "density_g_per_cm3": 2.48, "volume_Å3_per_atom": 27.73, "magnetic_order": "none", "formation_energy_with_spin_orbit_eV_per_atom": -2.502, "band_gap_with_spin_orbit_eV": 3.91, "dimensions_of_bonding": 2, "is_polar": false, "nearest_neighbours_Å": {"Ca–Cl": 2.74, "Sn–Cl": 2.84}, "neighbours": {"Ca1, Ca2 and Ca3": "6 Cl at 2.74 to 2.75 Å [CaCl₆ octahedron, angles 82 to 97°]", "Sn": "6 Cl at 2.84 Å [SnCl₆ octahedron, angles 83 to 97°]", "Cl1 and Cl4": "2 Ca at 2.74 Å and 1 Sn at 2.84 Å", "Cl2 and Cl3": "3 Ca at 2.75 Å"}, "lowest_mixture_of_other_formulas": [{"formula": "CaCl2", "space_group": "Pbca", "share_of_atoms": 0.833, "formation_energy_eV_per_atom": -2.808, "structure_is_by_analogy": true}, {"formula": "SnCl2", "space_group": "Pnma", "share_of_atoms": 0.167, "formation_energy_eV_per_atom": -1.218, "structure_is_from": "the Materials Project"}], "energy_above_that_mixture_meV_per_atom": 39}, "notes_on_the_results": {"notes": ["Through their 6 Cl, Ca1 and Ca2 each share edges with 6 Ca. Through its 6 Cl, Ca3 shares edges with 3 Ca and 3 Sn. Through its 6 Cl, Sn shares edges with 6 Ca.", "The strongest bonds, judged by their lengths, form layers, and the shortest contact between those is Cl–Cl at 3.67 Å.", "The CaCl₂ in the mixture lies 10 meV per atom below a measured form, which is in space group Pnnm (COD 1011280).", "No moments survive from a start with parallel spins.", "Whether the band gap is direct is left open, since the calculated cell is nearly 3 copies of a smaller one, whose bands it folds together."]}, "run_times": {"relaxation_and_ground_state": ["The learned potential PET-MAD, first guess at the structure, which DFT may not use (18 atoms): 17 s on 4 vCPUs (AMD EPYC).", "r²SCAN+rVV10 single point, 2 runs (18 atoms): 12 s (12 k-points) and 23 s (16 k-points, spin-polarised) on 4 vCPUs (Intel Xeon).", "r²SCAN+rVV10 relaxation, 3 runs (18 atoms): from 5 s (24 k-points, 2 steps) to 18 s (81 k-points, 2 steps) on 16 vCPUs, summing to 31 s.", "r²SCAN+rVV10 single point with band energies, 3 runs (18 atoms, 24 k-points): from 8 s (bands at 15 k-points) to 31 s (bands at 69 k-points) on 16 vCPUs (Intel Xeon), summing to 55 s.", "r²SCAN+rVV10+SOC single point with band energies (18 atoms, 12 k-points, bands at 9 k-points): 27 s on 16 vCPUs (Intel Xeon).", "Together these used 34 vCPU-minutes."]}}